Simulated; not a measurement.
{"formula": "Tl4TiSe4", "space_group": "P2_1/c", "property": "refractive index and optical absorption", "method": {"name": "r²SCAN+rVV10 by independent particles, moved to HSE06's gap, without excitons, local fields, phonons or spin–orbit coupling", "program": "dft", "known_error": "In our tests on 54 crystals with direct gaps over 1.2 eV, it missed the refractive index measured below the gap by 3% on average, while Abbe numbers were about a quarter too high, and absorption near the edge was often only half the measured."}, "notes": ["If p, d or f levels of Tl form a band edge, spin–orbit coupling mixes them, which can brighten a weak or forbidden transition, though not one that parity forbids.", "The onsets share the error of HSE06's gap. In our tests on 56 compounds of Tl, Pb or Bi, HSE06 without spin–orbit coupling missed the measured gap by 0.5 eV on average, and was usually too wide.", "Coordinates of k are in the reciprocal axes of the conventional cell.", "The remaining notes are on the crystal's structure and ground state.", "The gap in r²SCAN+rVV10 is typically 20 to 30% too narrow, by our tests.", "With spin–orbit coupling a gap in r²SCAN+rVV10 is usually too narrow, so it needn't be nearer the real one than the gap without."], "caution": "Some of these results are doubtful; see the notes after them.", "values": {"refractive_index_at_long_wavelengths": 2.87, "electronic_permittivity": 8.22, "refractive_index_at_589_nm": 3.26, "refractive_index_at_589_nm_by_polarisation": {"nearly perpendicular to the ab plane": 3.17, "at 8° from a": 3.29, "along b": 3.32}, "birefringence_at_long_wavelengths": 0.105, "birefringence_at_589_nm": 0.155, "abbe_number": null, "onset_of_direct_absorption_at_1_per_μm_eV": 2.68, "onset_above_band_gap_eV": 0.05, "onset_of_direct_absorption_at_10_per_μm_eV": 2.84, "direct_absorption_at_589_nm_per_μm": 0, "efficiency_of_an_ideal_solar_cell_0.5_μm_thick_by_direct_absorption_percent": 9.0}, "structure": {"cell": {"a": 8.515, "b": 8.39, "c": 15.696, "beta": 103.61}, "sites": [["Tl", "4e", 0.0332, -0.0032, 0.1252], ["Tl", "4e", 0.194, 0.6072, 0.13], ["Tl", "4e", 0.3913, 0.2058, 0.861], ["Tl", "4e", 0.4012, 0.1759, 0.1112], ["Ti", "4e", 0.2066, 0.6114, 0.8776], ["Se", "4e", 0.0511, 0.1761, 0.7159], ["Se", "4e", 0.1751, 0.1172, 0.4638], ["Se", "4e", 0.296, 0.6612, 0.4662], ["Se", "4e", 0.3969, 0.5524, 0.7924]], "relaxed_in": "r²SCAN+rVV10", "starting_structure": "a calculated one from the Materials Project"}, "ground_state": {"method": "r²SCAN+rVV10", "program": "dft", "energy_above_hull_meV_per_atom": 0, "magnetic_order": "none"}, "notes_on_the_results": {"notes": ["Every transition is moved up by 0.44 eV, which makes the least direct gap 2.66 eV, as in HSE06. The band gap in HSE06 is 2.63 eV, and without phonons nothing is absorbed between the two.", "The transition across r²SCAN+rVV10's least direct gap, at a point near k = (0.21, 0.17, 0.25), is weak: its Kane energy 2|p|²/m is 0.03 eV, as a mean over polarisations. The first transition at that point whose mean Kane energy is 1 eV or more lies 0.49 eV higher.", "The polarisations' onsets lie close together: their spread, from where one reaches 1 per μm to where all do, is 0.07 eV.", "Up to 10 eV, the mean ε₂, smoothed by 0.1 eV, has a peak of 15 at 4.1 eV.", "The mean index rises by 0.4732 from 656 to 486 nm, for an Abbe number of 4.8, which doesn't count, since the crystal absorbs at or near those wavelengths.", "Sunlight (AM1.5G) offers 4.8 mA/cm² above the band gap of 2.63 eV, of which a film 500 nm thick on a mirror, with no reflection at its front, absorbs 4.2. With only the radiative loss of a perfect absorber with that gap, a film's efficiency would be 9.0%.", "Spin–orbit coupling, which is left out, narrows the least direct gap by 0.20 eV, and may move the onsets by as much.", "The remaining notes are on the crystal's structure and ground state.", "The ground state's band edges weren't searched for again with spin–orbit coupling, so its gap with that may be too wide."]}, "run_times": {"this_property": ["HSE06 single point with band energies (36 atoms, 9 k-points, bands at 10 k-points): 76 s on 32 vCPUs (AMD EPYC).", "r²SCAN+rVV10 single point with independent-particle optics (36 atoms, 24 k-points, 12-point k-mesh for the optics, 466 bands, k·p interpolation between the k-points): 84 s on 16 vCPUs (AMD EPYC).", "r²SCAN+rVV10 single point with independent-particle optics (36 atoms, 24 k-points, 1 k-point for the optics, 88 empty bands): 61 s on 16 vCPUs (AMD EPYC).", "Together these used 79 vCPU-minutes."]}}